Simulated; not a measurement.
{"formula": "LaRh2PdGa4", "space_group": "R-3m", "property": "relaxed structure and formation energy", "method": {"name": "r²SCAN", "program": "dft", "known_error": "On alloys and other crystals with few anions or none in our tests, it missed measured formation enthalpies by 0.05 eV per atom and volumes by 1.5% on average. Its competing phases and elements may have used any of our builds. Put on one zero, their energies agreed within 0.13 meV per atom in nine of ten, but about one magnetic run in fifty ended in another state."}, "notes": ["A learned potential took the relaxation's first steps, and DFT finished it. No distortion of lower symmetry was looked for, except any that an order of spins or orbitals brings, so the crystal may be unstable against one.", "The hull is built from a list of measured and predicted phases of these elements, in the same method. Most of those were relaxed by a learned potential and then loosely by DFT, which in a few left the potential's cell as it was.", "In our tests the cohesive energies of 22 transition metals missed by 0.4 eV per atom on average, and a compound carries its elements' errors in proportion.", "The states at the Fermi level are averaged over about 0.1 eV.", "A label such as Ga1 counts that element's sites, in the structure's order.", "Our list of phases has no other structure of this formula, so none was compared."], "values": {"formation_energy_eV_per_atom": -0.728, "energy_above_hull_meV_per_atom": 80, "cohesive_energy_eV_per_atom": 4.51, "band_gap_eV": 0.0, "states_at_fermi_level_per_eV_per_atom": 0.43, "unenhanced_sommerfeld_coefficient_mJ_per_K2_per_mol_of_atoms": 1.02, "density_g_per_cm3": 8.62, "volume_Å3_per_atom": 17.58, "magnetic_order": "none", "dimensions_of_bonding": 3, "is_polar": false, "nearest_neighbours_Å": {"Rh–Ga": 2.54, "Pd–Ga": 2.59, "La–Ga": 3.11}, "neighbours": {"La": "8 Ga (6 at 3.11 and 2 at 3.51 Å)", "Rh": "7 Ga (3 at 2.54, 3 at 2.63 and 1 at 2.64 Å) and 3 Pd at 2.95 Å", "Pd": "8 Ga (2 at 2.59 and 6 at 2.65 Å) and 6 Rh at 2.95 Å", "Ga1": "4 Rh (3 at 2.54 and 1 at 2.64 Å), 3 Pd at 2.65 Å, 6 Ga (3 at 2.92 and 3 at 3.16 Å) and 1 La at 3.51 Å", "Ga2": "1 Pd at 2.59 Å, 3 Rh at 2.63 Å, 3 Ga at 2.92 Å and 3 La at 3.11 Å"}, "shortest_distances_of_other_pairs_Å": {"La–Rh": 3.76}, "lowest_mixture_of_other_formulas": [{"formula": "RhGa", "space_group": "Pm-3m", "share_of_atoms": 0.375, "formation_energy_eV_per_atom": -0.727, "structure_is_from": "the Materials Project"}, {"formula": "LaPdGa3", "space_group": "Cmcm", "share_of_atoms": 0.312, "formation_energy_eV_per_atom": -0.816, "structure_is_by_analogy": true}, {"formula": "LaRhPdGa2", "space_group": "P4/nmm", "share_of_atoms": 0.312, "formation_energy_eV_per_atom": -0.897, "structure_is_from": "OQMD"}], "energy_above_that_mixture_meV_per_atom": 80}, "structure": {"cell": {"a": 4.248, "c": 27.008}, "sites": [["La", "3a", 0, 0, 0], ["Rh", "6c", 0, 0, 0.2276], ["Pd", "3b", 0, 0, 0.5], ["Ga", "6c", 0, 0, 0.1298], ["Ga", "6c", 0, 0, 0.4042]], "relaxed_in": "r²SCAN", "before_relaxation": {"source": "a calculated one from the Alexandria database", "space_group": "R-3m", "cell": {"a": 4.295, "c": 26.905}, "sites": [["La", "3a", 0, 0, 0], ["Rh", "6c", 0, 0, 0.2292], ["Pd", "3b", 0, 0, 0.5], ["Ga", "6c", 0, 0, 0.1295], ["Ga", "6c", 0, 0, 0.4027]]}}, "notes_on_the_results": {"notes": ["The formation energy is relative to double hcp La, fcc Rh, fcc Pd (ferromagnetic in r²SCAN, unlike the real metal; the moments lower that metal by about 10 meV per Pd atom) and α-Ga.", "No lower state came from starting with parallel or opposed spins."]}, "run_times": {"relaxation_and_ground_state": ["The learned potential PET-MAD, first guess at the structure, which DFT may not use (8 atoms): 17 s on 4 vCPUs (AMD EPYC).", "r²SCAN single point, 8 runs (8 atoms): from 9 s (338 k-points, light settings) to 28 s (338 k-points, spin-polarised, light settings) on 4 vCPUs (Intel Xeon), summing to 2.1 min.", "r²SCAN single point, 4 runs (16 atoms, spin-polarised, light settings): from 9 s (169 k-points) to 38 s (196 k-points) on 16 vCPUs, summing to 75 s.", "r²SCAN relaxation, 2 runs (8 atoms): 9 s (338 k-points, 5 steps) and 11 s (722 k-points, 4 steps) on 16 vCPUs (Intel Xeon).", "r²SCAN single point with band energies (8 atoms, 392 k-points, bands at 180 k-points): 13 s on 16 vCPUs (Intel Xeon).", "Together these used 38 vCPU-minutes."]}}